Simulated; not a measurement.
{"formula": "Co3RuGa4", "space_group": "Pmmm", "property": "relaxed structure and formation energy", "method": {"name": "r²SCAN", "program": "dft", "known_error": "On magnetic metals in our tests, it missed measured formation enthalpies by 0.08 eV per atom and volumes by 2% on average. Its competing phases and elements may have used any of our builds. Put on one zero, their energies agreed within 0.13 meV per atom in nine of ten, but about one magnetic run in fifty ended in another state."}, "notes": ["A learned potential took the relaxation's first steps, and DFT finished it. No distortion of lower symmetry was looked for, except any that an order of spins or orbitals brings, so the crystal may be unstable against one.", "The hull is built from a list of measured and predicted phases of these elements, in the same method. Most of those were relaxed by a learned potential and then loosely by DFT, which in a few left the potential's cell as it was.", "In our tests the cohesive energies of 22 transition metals missed by 0.4 eV per atom on average, and a compound carries its elements' errors in proportion.", "The states at the Fermi level are averaged over about 0.1 eV.", "A label such as Co1 counts that element's sites, in the structure's order.", "The formation energy is relative to ferromagnetic fcc Co (lower in r²SCAN than its usual form), hcp Ru and α-Ga.", "Our list of phases has no other structure of this formula, so none was compared.", "r²SCAN puts the magnetic metals Cr, Fe and Co too low in energy beside many of their compounds, so one that has been made can seem unstable, most of all where that element is among its competing phases. In our tests, the formation energies of CoSb, Co₂P, Zr₂Co, HfCo₂, FeGe, FeSi and Cr₃Si lay about 0.1 to 0.2 eV per atom above measured ones, but those of Pt's alloys with Cr or Fe (CrPt₃, FePt, FePt₃ and Fe₃Pt) lay about as far below.", "r²SCAN can give a metal moments that are too large, or that the real one lacks, and can choose the wrong order."], "structure": {"cell": {"a": 2.985, "b": 4.046, "c": 8.093}, "sites": [["Co", "1a", 0, 0, 0], ["Co", "2r", 0, 0.5, 0.2406], ["Ru", "1c", 0, 0, 0.5], ["Ga", "1f", 0.5, 0.5, 0], ["Ga", "1h", 0.5, 0.5, 0.5], ["Ga", "2s", 0.5, 0, 0.2437]], "relaxed_in": "r²SCAN", "before_relaxation": {"source": "a calculated one from the Alexandria database", "space_group": "Pmmm", "cell": {"a": 2.977, "b": 4.103, "c": 8.202}, "sites": [["Co", "1a", 0, 0, 0], ["Co", "2r", 0, 0.5, 0.2406], ["Ru", "1c", 0, 0, 0.5], ["Ga", "1f", 0.5, 0.5, 0], ["Ga", "1h", 0.5, 0.5, 0.5], ["Ga", "2s", 0.5, 0, 0.2434]]}}, "values": {"formation_energy_eV_per_atom": -0.231, "energy_above_hull_meV_per_atom": 28, "cohesive_energy_eV_per_atom": 4.21, "band_gap_eV": 0.0, "states_at_fermi_level_per_eV_per_atom": 0.25, "unenhanced_sommerfeld_coefficient_mJ_per_K2_per_mol_of_atoms": 0.6, "density_g_per_cm3": 9.46, "volume_Å3_per_atom": 12.22, "magnetic_order": "antiferromagnetic", "kind_of_order_is_decided_in_this_method": true, "net_moment_μB_per_formula_unit": 0.0, "dimensions_of_bonding": 3, "is_polar": false, "nearest_neighbours_Å": {"Co–Ga": 2.45, "Ru–Ga": 2.51}, "neighbours": {"Co1": "8 Ga (4 at 2.47 and 4 at 2.51 Å) and 4 Co at 2.81 Å", "Co2": "8 Ga (2 at 2.45, 4 at 2.51 and 2 at 2.58 Å), 2 Co at 2.81 Å and 2 Ru at 2.92 Å", "Ru": "8 Ga (4 at 2.51 and 4 at 2.56 Å), 4 Co at 2.92 Å and 2 Ru at 2.98 Å", "Ga1": "8 Co (4 at 2.45 and 4 at 2.51 Å) and 4 Ga at 2.83 Å", "Ga2": "4 Ru at 2.51 Å, 4 Co at 2.58 Å and 6 Ga (4 at 2.90 and 2 at 2.98 Å)", "Ga3": "6 Co (2 at 2.47 and 4 at 2.51 Å), 2 Ru at 2.56 Å and 4 Ga (2 at 2.83 and 2 at 2.90 Å)"}, "lowest_mixture_of_other_formulas": [{"formula": "CoGa", "space_group": "Pm-3m", "share_of_atoms": 0.5, "formation_energy_eV_per_atom": -0.189, "structure_is_from": "the Materials Project"}, {"formula": "RuGa2", "space_group": "Fddd", "share_of_atoms": 0.375, "formation_energy_eV_per_atom": -0.439, "structure_is_from": "the Materials Project"}, {"formula": "Co", "share_of_atoms": 0.125}], "energy_above_that_mixture_meV_per_atom": 28}, "notes_on_the_results": {"notes": ["The relaxed crystal is itself among the listed phases, one from Alexandria.", "Its electrons could fill whole bands, but these overlap the next by at least 1.66 eV."]}, "run_times": {"relaxation_and_ground_state": ["The learned potential PET-OMat, first guess at the structure, which DFT may not use (8 atoms): 9 s on 4 vCPUs (AMD EPYC).", "r²SCAN single point (8 atoms, 80 k-points, spin-polarised): 1.9 min on 4 vCPUs (AMD EPYC 9R14).", "r²SCAN single point, 4 runs (16 atoms, 240 k-points, spin-polarised, light settings): 32 s to 1.9 min each on 16 vCPUs (AMD EPYC), summing to 5.1 min.", "r²SCAN relaxation (8 atoms, 378 k-points, spin-polarised, 6 steps): 14 s on 16 vCPUs (AMD EPYC).", "r²SCAN single point, 7 runs (8 atoms, light settings): from 12 s (440 k-points) to 29 s (440 k-points, spin-polarised) on 4 vCPUs (AMD EPYC), summing to 2.4 min.", "r²SCAN single point, 12 runs (16 atoms, spin-polarised): from 15 s (220 k-points, light settings) to 32 s (432 k-points) on 16 vCPUs (AMD EPYC), summing to 4.3 min.", "r²SCAN single point (8 atoms, 864 k-points, spin-polarised): 46 s on 4 vCPUs (AMD EPYC).", "r²SCAN relaxation, 2 runs (16 atoms, spin-polarised): 40 s (432 k-points, 5 steps) and 41 s (240 k-points, 7 steps) on 16 vCPUs (AMD EPYC).", "r²SCAN single point with band energies (16 atoms, 432 k-points, bands at 216 k-points, spin-polarised): 64 s on 16 vCPUs (AMD EPYC).", "Together these used 3.6 vCPU-hours."]}}